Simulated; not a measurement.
{"formula": "HoY2N3", "space_group": "P-3m1", "property": "effective masses", "method": {"name": "r²SCAN without spin–orbit coupling or phonons, as the bare bands' conductivity masses, averaged over each edge's carriers at 300 K", "program": "Our DFT code and BoltzTraP2 26.3.1"}, "notes": ["The distance to the next band is the least at one k-point, among the states within 0.1 eV of the edge.", "Real 4f levels, which are left out, can lie within the gap, and then take the place of a band edge.", "The remaining notes are on the crystal's structure and ground state.", "Ho is calculated as trivalent, with its 4f electrons held in the core, so their moment and levels are left out. Its PAW file is pslibrary's, regenerated with an added f projector that was set by agreement with VASP."], "caution": "Some of these results are doubtful; see the notes after them.", "values": {"electron_mass_mₑ": 0.22, "electron_density_of_states_mass_mₑ": 0.62, "effective_density_of_conduction_states_at_300_K_per_cm3": 1.2e+19, "conduction_bottom_at": "M", "distance_to_the_next_conduction_band_eV": 3.34, "hole_mass_mₑ": 0.5, "hole_density_of_states_mass_mₑ": 1.2, "effective_density_of_valence_states_at_300_K_per_cm3": 3.5e+19, "valence_top_at": "Γ", "distance_to_the_next_valence_band_eV": 0.0}, "structure": {"cell": {"a": 3.451, "c": 8.454}, "sites": [["Ho", "1a", 0, 0, 0], ["Y", "2d", "1/3", "2/3", 0.3326], ["N", "1b", 0, 0, 0.5], ["N", "2d", "1/3", "2/3", 0.835]], "relaxed_in": "r²SCAN", "starting_structure": "a calculated one from the Open Quantum Materials Database"}, "ground_state": {"method": "r²SCAN", "program": "our DFT code", "energy_above_hull_meV_per_atom": 1, "magnetic_order_without_4f_moments": "none"}, "notes_on_the_results": {"notes": ["Three bands meet at the valence top, to within 5 meV.", "The gap of these bands, 0.53 eV, is well under HSE06's, 1.03, so a light band's mass is probably too light.", "The remaining notes are on the crystal's structure and ground state.", "At its size, the gap in r²SCAN is typically 20 to 40% too narrow, by our tests, and can be under half the real one."], "on_the_method": {"known_error": "These bands' gap is far from HSE06's, which our tests don't cover, and a light band's mass can then be off by a factor of two or more."}}, "run_times": {"this_property": ["Our DFT code, r²SCAN single point with band energies, 6 runs (6 atoms, 243 k-points): from 9 s (bands at 69 k-points) to 15 s (bands at 253 k-points) on 4 vCPUs (Intel Xeon), summing to 79 s.", "BoltzTraP2, band interpolation and Boltzmann transport (6 atoms, 4 bands, 741 irreducible k-points): 40 s on 4 vCPUs (AMD EPYC).", "Together these used 7.9 vCPU-minutes."]}}